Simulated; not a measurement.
{"formula": "KSbSe2", "space_group": "P-1", "property": "relaxed structure and ground state", "method": {"name": "vdW-DF-cx", "program": "VASP 6.6.1", "in_general": "The crystal is relaxed with density functional theory in VASP, a plane-wave PAW code, using vdW-DF-cx, a nonlocal van der Waals functional, with spin. DFT starts from a learned potential's guess (PET-MAD or PET-OMat) where that lies near the starting structure, and from the starting structure too where the guess goes far. A few collinear magnetic orders are tried wherever a moment survives, and the relaxation keeps the starting symmetry unless such an order lowers it. All this is at 0 K, for perfectly ordered crystals, without zero-point energy, spin–orbit coupling or a Hubbard U. VASP gives the energies, forces and stresses, and our own optimiser moves the atoms and the cell, with the stress corrected for the finite cutoff."}, "structure": {"cell": {"a": 6.427, "b": 6.39, "c": 12.463, "alpha": 99.33, "beta": 99.98, "gamma": 102.94}, "sites": [["K", "2i", 0.0605, 0.3118, 0.1519], ["K", "2i", 0.4197, 0.7335, 0.5871], ["Sb", "2i", 0.0768, 0.2049, 0.6487], ["Sb", "2i", 0.4852, 0.7683, 0.0849], ["Se", "2i", 0.0636, 0.2178, 0.4066], ["Se", "2i", 0.1012, 0.2252, 0.8795], ["Se", "2i", 0.4734, 0.8143, 0.8616], ["Se", "2i", 0.4979, 0.2616, 0.6776]], "relaxed_in": "vdW-DF-cx", "starting_structure": "a measured one from the Crystallography Open Database", "before_relaxation": {"space_group": "P-1", "cell": {"a": 6.445, "b": 6.45, "c": 12.481, "alpha": 99.25, "beta": 99.44, "gamma": 103.16}, "sites": [["K", "2i", 0.0637, 0.3241, 0.1536], ["K", "2i", 0.4159, 0.7264, 0.5868], ["Sb", "2i", 0.0792, 0.1955, 0.6512], ["Sb", "2i", 0.4912, 0.7759, 0.086], ["Se", "2i", 0.0631, 0.2142, 0.4057], ["Se", "2i", 0.1036, 0.2157, 0.8792], ["Se", "2i", 0.4758, 0.8173, 0.8646], ["Se", "2i", 0.4909, 0.2526, 0.6762]]}}, "values": {"volume_Å3_per_atom": 30.03, "density_g_per_cm3": 4.41, "formation_energy_eV_per_atom": -0.691, "band_gap_eV": 1.28, "least_direct_gap_eV": 1.35, "magnetic_order": "none"}, "measured": ["Measured at an unlisted temperature: a = 6.445 Å, b = 6.450 Å, c = 12.481 Å, α = 99.25°, β = 99.44° and γ = 103.16° (Zeitschrift für Naturforschung B 32, 1346, 1977; COD 7221206). The relaxed volume is 1.5% smaller. In the measured cell, the relaxed fractional coordinates put every atom within 0.08 Å of its measured place."], "notes_on_the_results": {"notes": ["Relaxed KSbSe₂: space group P-1, 16 atoms in the primitive cell, 30.03 Å³ per atom, 4.41 g/cm³", "Neighbours: K1 and K2 have 7 Se at 3.20 to 3.69 Å. Sb1 and Sb2 have 4 Se at 2.58 to 3.02 Å [SbSe₄, with angles of 88 to 178°]. Se1 and Se4 have 2 Sb (1 at 2.58 to 2.60 and 1 at 2.98 to 3.02 Å) and 4 K at 3.20 to 3.69 Å. Se2 and Se3 have 2 Sb at 2.58 to 2.84 Å (92° apart) and 3 K at 3.29 to 3.42 Å. The shortest Sb–Sb distance is 3.79 Å, K–Sb 3.83 Å and K–K 3.84 Å.", "Formation energy: −0.691 eV per atom, from bcc K (space group Im-3m), rhombohedral Sb (space group R-3m) and trigonal Se (space group P3_121).", "Magnetism: no moments survive from a start with parallel spins.", "Band gap (vdW-DF-cx): 1.28 eV, indirect, from a point near k = (0.06, 0.48, −0.25) to a point near k = (−0.48, 0.19, 0.28). The least direct gap is 1.35 eV, at the zone-boundary point k = (0.5, −0.5, 0). Here k is in the reciprocal axes of the conventional cell."]}, "run_times": {"this_calculation": ["VASP, vdW-DF-cx single point, 2 runs (16 atoms): 81 s (12 k-points, spin-polarised, light settings) and 2.2 min (40 k-points) on 32 vCPUs (AMD EPYC).", "The learned potential PET-OMat, finite-difference Hessian to precondition DFT's relaxation (16 atoms): 11 s on 4 vCPUs (AMD EPYC).", "VASP, vdW-DF-cx relaxation (16 atoms, 12 k-points, 5 steps): 4.3 min on 32 vCPUs (AMD EPYC).", "VASP, vdW-DF-cx single point with band energies (16 atoms, 24 k-points, bands at 259 k-points): 15 min on 32 vCPUs (AMD EPYC).", "Together these used 12 vCPU-hours."]}}